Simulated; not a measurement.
{"formula": "Zn2Sn3O8", "space_group": "C2/m", "property": "effective masses", "method": {"name": "r²SCAN without spin–orbit coupling or phonons, as the bare bands' conductivity masses, averaged over each edge's carriers at 300 K", "program": "The DFT code and BoltzTraP2 26.3.1", "known_error": "In our tests against HSE06 with spin–orbit coupling, r²SCAN's mean masses were 8% off for the electrons of 12 semiconductors and 13% off for the holes of nine, which were mostly too light."}, "notes": ["A carrier's mass is the harmonic mean over directions.", "The distance to the next band is the least at one k-point, among the states within 0.1 eV of the edge.", "Values are capped at 50 mₑ. A heavier mass is only rough, and the interpolation's noise can make it far too light.", "The remaining notes are on the crystal's structure and ground state.", "The gap of an oxide of Zn, Cd, In or tetravalent Sn in r²SCAN is often half the real one."], "structure": {"cell": {"a": 9.862, "b": 6.132, "c": 5.394, "beta": 99.88}, "sites": [["Zn", "4i", 0.3022, 0, 0.9284], ["Sn", "2a", 0, 0, 0], ["Sn", "4h", 0, 0.2563, 0.5], ["O", "4i", 0.1047, 0, 0.3614], ["O", "4i", 0.393, 0, 0.6316], ["O", "8j", 0.124, 0.2289, 0.8607]], "relaxed_in": "r²SCAN", "starting_structure": "a calculated one from the Alexandria database"}, "values": {"electron_mass_mₑ": 0.27, "electron_masses_by_direction_mₑ": {"along b": 0.25, "at 4° from c": 0.26, "at 4° from the normal to the bc plane": 0.3}, "electron_density_of_states_mass_mₑ": 0.26, "effective_density_of_conduction_states_at_300_K_per_cm3": 3.3e+18, "conduction_bottom_at": "Γ", "distance_to_the_next_conduction_band_eV": 4.29, "hole_mass_mₑ": 2.3, "hole_masses_by_direction_mₑ": {"along b": 1.0, "at 3° from a": 3.1, "at 3° from the normal to the ab plane": "over 50"}, "hole_density_of_states_mass_mₑ": 5.2, "effective_density_of_valence_states_at_300_K_per_cm3": 3e+20, "valence_top_at": "Γ", "distance_to_the_next_valence_band_eV": 0.33}, "ground_state": {"method": "r²SCAN", "program": "dft", "energy_above_hull_meV_per_atom": 107, "magnetic_order": "none"}, "notes_on_the_results": {"notes": ["Holes, whose edge lies at Γ: 1.02 mₑ along b, 3.06 at 3° from a and 98 at 3° from the normal to the ab plane, with a harmonic mean of 2.27. Their density-of-states mass, with all bands and valleys, is 5.20 mₑ. At the edge's own wavevector, the next band lies 0.45 eV lower. Among the states within 0.1 eV of the edge, that vertical distance falls to about 0.33 eV.", "The remaining notes are on the crystal's structure and ground state.", "Another structure of this formula, one from the Materials Project in space group P6_3mc, lies 23 meV per atom below the crystal."]}, "run_times": {"this_property": ["r²SCAN single point with band energies, 5 runs (13 atoms, 72 k-points): from 7 s (bands at 320 k-points) to 13 s (bands at 294 k-points) on 16 vCPUs (AMD EPYC), summing to 48 s.", "BoltzTraP2, band interpolation and Boltzmann transport (13 atoms, 3 bands, 637 irreducible k-points): 10 s on 4 vCPUs (Intel Xeon).", "Together these used 13 vCPU-minutes."]}}